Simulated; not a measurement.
{"formula": "Rb2Te5", "space_group": "C2/m", "property": "band gap under pressure", "method": {"name": "r²SCAN+rVV10, from cells of slightly less and more volume with the shape and atoms relaxed, at 0 K", "program": "dft", "known_error": "In our tests of r²SCAN on nine mostly stiff crystals without moments, the gap's dE/d ln V was on average 1.0 eV from the measured one and its dE/dP 7 meV per GPa, though a soft crystal's error per GPa can be many times that."}, "notes": ["The slopes leave out spin–orbit coupling, which can change them."], "caution": "Some of these results are doubtful; see the notes after them.", "structure": {"cell": {"a": 11.613, "b": 9.101, "c": 5.776, "beta": 116.96}, "sites": [["Rb", "4i", 0.3169, 0, 0.6438], ["Te", "2a", 0, 0, 0], ["Te", "8j", 0.093, 0.2415, 0.7596]], "relaxed_in": "r²SCAN+rVV10", "starting_structure": "a calculated one from the Materials Project"}, "values": {"gap_slope_with_pressure_meV_per_GPa": -135, "gap_slope_with_log_volume_eV": 2.55, "least_direct_gap_slope_with_log_volume_eV": 3.25, "hydrostatic_bulk_modulus_GPa": 18.8}, "ground_state": {"method": "r²SCAN+rVV10", "program": "dft", "energy_above_hull_meV_per_atom": 0, "band_gap_eV": 0.48, "band_gap_with_spin_orbit_eV": 0.43, "magnetic_order": "none"}, "notes_on_the_results": {"notes": ["With 2% less and more volume (steps of 0.02 in ln V), and the shape and atoms relaxed, the pressure changes by +0.40 and −0.35 GPa, which is a bulk modulus of 18.8 GPa. Each 1% of volume changes a by 0.26%, b by 0.47% and c by 0.21%, and the angles too.", "The r²SCAN+rVV10 gap changes by −53 meV when squeezed and by +49 meV when stretched, so dE/d ln V is 2.55 eV and dE/dP is −135.4 meV per GPa.", "The least direct gap changes by −65 meV when squeezed and by +65 meV when stretched, so its dE/d ln V is 3.25 eV and its dE/dP is −172.9 meV per GPa.", "Its elastic constants give a hydrostatic bulk modulus of 17.8 GPa instead, so the modulus and any slopes are rough.", "The remaining notes are on the crystal's structure and ground state.", "In r²SCAN+rVV10, a gap as narrow as this crystal's is often half the real one, or less."]}, "run_times": {"this_property": ["r²SCAN+rVV10 relaxation in a fixed cell, 7 runs (7 atoms, 147 k-points): from 10 s (1 step) to 20 s (5 steps) on 16 vCPUs (AMD EPYC), summing to 1.7 min.", "r²SCAN+rVV10 single point with band energies, 3 runs (7 atoms, 105 k-points, bands at 60 k-points): 8 to 9 s each on 16 vCPUs (AMD EPYC), summing to 25 s.", "Together these used 34 vCPU-minutes."]}}